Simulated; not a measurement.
{"formula": "GaAl7O12", "space_group": "R-3", "property": "band gap", "method": {"name": "HSE06, without phonons or spin–orbit coupling, but for the values that name the coupling", "program": "dft"}, "notes": ["Whether the gap is direct is left open, since the calculated cell is nearly 4 copies of a smaller one, whose bands it folds together."], "structure": {"cell": {"a": 9.575, "c": 13.056}, "sites": [["Ga", "6c", 0, 0, 0.1435], ["Al", "6c", 0, 0, 0.3511], ["Al", "18f", 0.0017, 0.5011, 0.1475], ["Al", "18f", 0.0024, 0.5004, 0.3514], ["O", "18f", 0.0005, 0.347, 0.7513], ["O", "18f", 0.0025, 0.1565, 0.2523], ["O", "18f", 0.0138, 0.179, 0.5833], ["O", "18f", 0.0139, 0.8276, 0.0815]], "relaxed_in": "r²SCAN", "starting_structure": "an ordered model of a disordered alloy, made by putting other elements into a structure from the Materials Project or the Crystallography Open Database and relaxing it with the learned potential PET-OMat"}, "values": {"band_gap_eV": 7.41, "gap_type": null, "least_direct_gap_eV": null, "band_gap_with_spin_orbit_eV": 7.41}, "ground_state": {"method": "r²SCAN", "program": "dft", "energy_above_hull_meV_per_atom": 8, "band_gap_eV": 6.36, "magnetic_order": "none"}, "notes_on_the_results": {"notes": ["Spin–orbit coupling doesn't change the gap in r²SCAN on this structure, and so is taken not to change HSE06's."], "on_the_method": {"known_error": "In our tests on 19 crystals other than halides to which it gave over 6 eV, HSE06 missed the measured gap, mostly an edge of absorption, by 0.65 eV on average, and was usually too narrow."}}, "run_times": {"this_property": ["HSE06 single point with band energies (40 atoms, 3×3×3 k-mesh, bands at 4 k-points): 33 s on 16 vCPUs (AMD EPYC).", "r²SCAN+SOC single point with band energies (40 atoms, 32 k-points, with a search for the band edges over many further k-points): 23 s on 16 vCPUs (AMD EPYC).", "Together these used 15 vCPU-minutes.", "Of these, the runs added for a study of the band edges with spin–orbit coupling (methods run: r²SCAN+SOC) used 6.1 vCPU-minutes.", "A calculation may also rest on runs that weren't added for it."]}}